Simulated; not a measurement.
{"formula": "TiS5", "space_group": "Cmcm", "property": "lattice thermal conductivity", "of": {"temperature_K": 300}, "method": {"name": "the phonons' Boltzmann equation by relaxation times, with three-phonon and isotope scattering but none by electrons, and wave-like tunnelling between branches, on forces from r²SCAN+rVV10", "program": "The DFT code and phono3py 4.13, with our own scripts for the force constants", "known_error": "In our tests near 300 K, some in PBEsol, crystals that were too anharmonic for this method or had imaginary modes came out at 0.3 to 4 times the measured value."}, "notes": ["An element's sites are numbered in the order in which the structure lists them.", "The supercells' electrons are smeared by 0.2 eV, which weakens any anomaly that comes from the Fermi surface."], "caution": "Some of these results are doubtful; see the notes after them.", "structure": {"cell": {"a": 3.345, "b": 12.825, "c": 11.354}, "sites": [["Ti", "4c", 0, 0.1802, 0.25], ["S", "4c", 0, 0.8197, 0.25], ["S", "8f", 0, 0.2794, 0.0581], ["S", "8f", 0, 0.436, 0.6595]], "relaxed_in": "r²SCAN+rVV10", "starting_structure": "a calculated one from the Open Quantum Materials Database"}, "values": {"conductivity_W_per_m_K": null}, "ground_state": {"method": "r²SCAN+rVV10", "program": "dft", "energy_above_hull_meV_per_atom": 103, "magnetic_order": "none"}, "notes_on_the_results": {"notes": ["The conductivity isn't settled, since the fitted force constants give imaginary phonons, among them one of 177i cm⁻¹ at Γ, moving the atoms mostly along a, with 100% of its kinetic energy on S (100% on S2). That may be the fit's error or a real instability.", "With the imaginary modes simply left out, phono3py gives 2.0 W/(m K) at 300 K, as a mean over directions, with principal values from 0.67 to 3.4. That is by relaxation times and tunnelling, and without four-phonon scattering. It may be far off, and counts as no value. In our test in DFT, five real crystals with modes of up to 110i cm⁻¹ came out at 0.3 to 1.9 times their measured conductivities.", "In r²SCAN+rVV10 the crystal has no gap, or one of under 0.1 eV. Heat that electrons carry, which is most of a good metal's, is left out, and so is their scattering of phonons. In our test, InAs, InSb and black phosphorus, whose calculated gaps are under 0.1 eV, came within 13% of their measured conductivities. Cu, TiC and θ-TaN came within 15% of the lattice's part in published calculations that have that scattering, but W was 4 times as high. Al was about 2 to 3.5 times as high as published even without it. TiN, HfN, TaC and NbC, which were checked for their high values, were 4 to 9 times as high as published lattice parts.", "Its harmonic spectrum, by frozen waves, leaves it unsettled whether any mode is imaginary. The lowest came out at 179i cm⁻¹ at Γ. This metal's bands cross so steeply that the k-mesh of its ground state shows a gap. In our test on such a metal, KMo₃Se₃, a strongly imaginary mode vanished with three times the k-points along its chains.", "The remaining notes are on the crystal's structure and ground state.", "The ground state's bands, in r²SCAN+rVV10, touch or overlap only slightly, and that functional can close a real gap."]}, "run_times": {"this_property": ["Drawing of randomly displaced supercells: 2 s on 4 vCPUs (AMD EPYC).", "r²SCAN+rVV10 single point, 122 runs: from 13 s (36 atoms, 24 k-points) to 83 s (60 atoms, 45 k-points) on 16 vCPUs (AMD EPYC), summing to 52 min.", "phono3py, harmonic phonons, after a fit of force constants to given forces (12 atoms, 750 q-points): 38 s on 16 vCPUs (Intel Xeon).", "phono3py, phonon Boltzmann transport by relaxation times with three-phonon scattering, after a fit of force constants to given forces (12 atoms, 750 q-points): 2.4 min on 16 vCPUs (Intel Xeon).", "Together these used 15 vCPU-hours."]}}